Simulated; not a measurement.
{"material": "amorphous SiO₂/largely crystalline HfO₂ with an oxide layer of 50% Mg and 50% Tm, at 3.6×10¹⁴ cations/cm²", "family": "thinner and thicker dipole layers between amorphous silica and largely crystalline hafnia", "design": {"dopant": "Mg", "codopant": "Tm", "share": 50, "cations": 4}, "added_cations_1e14_per_cm2": {"Mg": 1.81, "Tm": 1.81}, "method": "Learned potentials made this structure. NEP89 quenched the two films, and PET-MAD relaxed them, and then, with every mass set to 25 u, melted the middle of the stack at 5000 K, held it at 3200 K for 4.5 ps, cooled it to 1400 K in 9 ps and then to 100 K, and relaxed it. r²SCAN in our DFT code at 500 eV (PAW, Γ point, dipole correction) then relaxed it for up to 12 steps, towards 0.12 eV/Å. Atoms tagged 0 stayed where the potentials put them, and those tagged 2 moved as one body. The undoped stacks' and crystalline oxides' values were calculated beforehand in our DFT code, with the same PAW files. A threshold shift is the vacuum step of a blank, which is the same stack with a layer of HfO₂, less this stack's. The learned potential is poor for open 4f shells, so it melted Lu in place of Tm, and only the DFT relaxation tells the two apart. There Tm is trivalent, with its 4f electrons held in the core, so their levels are left out of the gap. The blank's layer has as many cations as this one. What HSE06 adds to the blank is taken from a blank with eight. No cell was tested for whether bonds still join the silica to the hafnia.", "check_against_measurements": "At this dose the method failed its check. With La, Al and Y, mean shifts from the blank were 0.165 V off, where predicting no shift gives 0.166, though the three came out in the measured order. From the stack with no layer, which wasn't the check's zero, they were 0.05 V off. The measured values were interpolated or scaled from other doses, and the other elements and quantities are unchecked at this one. Measured with Mg alone, in other stacks: −0.2 V (Ritzenthaler et al., ICICDT 2015) and −0.5 V (Sato et al., VLSI Symposium 2008), both at unknown doses. No measured shift was compared for Tm.", "limits": "There is no silicon channel, gate metal or fixed charge, and the layer was put at the interface by hand. The potentials have no explicit long-range electrostatics. PET-MAD's energies favour large dipoles more than r²SCAN's do, so it probably exaggerates differences between layers. The slab's free faces can set its gap. The melt's height is fixed by an assumed volume for each oxide, which the added thickness mostly repeats.", "note": "This is one small glass. Its step scatters from glass to glass by 0.6 to 1.2 V, depending on the layer, so only the mean of many is a prediction. A state's shares are as our DFT code divides it among the atoms, and another division would give other shares.", "caution": "Some of these results are doubtful; see the notes after them.", "zero_of_the_shifts": "The blank only adds HfO₂ to HfO₂, which should shift nothing, yet its vacuum step lies 0.21 ± 0.05 V from that of the stack with no layer, for an unknown cause. So the zero of these shifts is unsure by about that much, and those from the blank were mostly more negative than the measured ones.", "threshold_shift_of_all_cells_V": {"mean": -0.26, "standard_error": 0.084, "cells": 127, "mean_from_the_stack_with_no_layer": -0.047}, "r2SCAN": {"vacuum_step_hafnia_less_silica_eV": -2.113, "slab_gap_eV": 3.214, "highest_filled_state_shares": {"O": 0.95, "Si": 0.04, "Hf": 0.0, "Tm": 0.0, "Mg": 0.01}, "lowest_empty_state_shares": {"O": 0.46, "Si": 0.0, "Hf": 0.53, "Tm": 0.0, "Mg": 0.0}, "threshold_shift_V": 0.498, "largest_force_left_eV_per_angstrom": 0.083, "dopants": {"Mg": {"effective_coordination_number": 3.6, "oxygen_bond_angstrom": 1.98, "share_of_its_oxygens_on_Si": 0.88, "share_of_its_oxygens_on_Hf": 0.5}, "Tm": {"effective_coordination_number": 5.09, "oxygen_bond_angstrom": 2.235, "share_of_its_oxygens_on_Si": 0.67, "share_of_its_oxygens_on_Hf": 0.58}}, "Si_O_Si_bridges": 38, "oxygens_on_one_Si": 20, "O_O_bonds": 0}, "structure_from_the_learned_potentials": {"cell_angstrom": [10.5, 10.5, 28.0], "elements": "O O Si O O O O Si O O O Si O O O Si O Si Si O O O O O O O Si O Si Si O O O Si O O Si O Si O Si O O O O Si O O Si O Si O O O O Si O O Si O O Si Si O O Si Si O Si Si O O O O Hf O O O O O O O O O Hf Hf O Hf Hf O O Hf O Hf O O O Hf O Hf Hf O O O O O O Hf Hf O O O Hf Hf O O Hf O Hf O O Hf O O O Hf O O O O Hf Hf O Hf O O O Hf O O O O Hf Hf O Tm O O Mg O O Tm Mg", "tags": "100010011000011001001011001001101010111110011001111100111000010011110011221211122212221211122112112121212221221112121211222212211112221121112121111111111", "positions_angstrom": [[6.297, 9.006, 10.133], [10.329, 9.98, 5.673], [3.38, 1.358, 6.376], [6.757, 5.049, 8.57], [0.572, 9.111, 10.182], [6.169, 8.656, 5.872], [4.841, 9.188, 8.055], [9.946, 1.321, 14.857], [8.58, 0.57, 14.373], [3.032, 5.545, 5.448], [8.821, 7.913, 5.749], [7.364, 7.682, 6.416], [7.902, 3.769, 6.601], [8.33, 7.526, 10.679], [5.499, 0.9, 9.426], [0.332, 0.782, 6.491], [10.494, 8.426, 7.781], [4.339, 2.062, 9.286], [10.331, 9.633, 8.87], [9.469, 2.91, 8.597], [9.21, 5.1, 11.058], [4.723, 3.605, 9.197], [4.411, 5.846, 13.791], [7.028, 2.913, 10.36], [10.488, 4.592, 6.893], [1.016, 7.548, 5.482], [0.285, 4.631, 10.945], [3.54, 8.05, 6.11], [9.413, 3.357, 7.036], [2.925, 8.611, 17.833], [5.788, 0.103, 14.494], [0.295, 0.471, 8.095], [0.339, 3.002, 11.295], [10.304, 8.426, 6.151], [1.551, 8.915, 16.998], [1.853, 0.997, 6.055], [3.192, 0.496, 11.298], [7.89, 7.412, 16.531], [0.387, 1.533, 11.965], [9.689, 7.407, 18.602], [7.138, 0.678, 15.175], [9.912, 2.078, 6.169], [6.963, 6.157, 6.112], [6.508, 5.383, 10.972], [0.927, 4.855, 9.468], [3.625, 4.202, 6.214], [1.872, 6.428, 7.613], [3.674, 9.771, 10.342], [7.668, 8.47, 9.473], [3.355, 1.915, 10.559], [6.246, 4.169, 9.83], [1.64, 0.506, 11.728], [3.558, 1.579, 7.983], [3.666, 2.724, 5.524], [7.843, 6.468, 13.004], [5.061, 9.837, 9.492], [0.472, 1.583, 13.601], [4.324, 0.111, 5.909], [2.386, 6.914, 6.129], [5.187, 4.408, 6.581], [7.48, 7.823, 8.015], [4.309, 0.697, 14.108], [4.714, 9.126, 6.454], [2.556, 3.998, 7.437], [4.212, 0.429, 12.532], [7.917, 6.03, 11.456], [4.271, 6.995, 14.948], [7.405, 10.301, 16.534], [6.7, 4.818, 6.958], [1.29, 4.928, 7.849], [4.16, 2.291, 14.48], [8.714, 9.731, 9.324], [6.35, 5.777, 22.488], [1.1, 8.531, 20.727], [4.378, 4.281, 14.987], [1.092, 5.804, 20.536], [2.737, 7.513, 14.741], [6.884, 2.194, 15.507], [9.762, 10.299, 18.716], [4.604, 8.533, 20.716], [4.603, 0.558, 20.531], [6.351, 0.527, 22.483], [9.879, 5.767, 14.701], [2.848, 5.779, 22.482], [9.853, 9.651, 21.025], [8.099, 1.814, 22.12], [3.166, 4.21, 18.942], [8.099, 7.063, 22.118], [4.534, 5.618, 18.287], [4.718, 3.652, 17.037], [2.963, 0.128, 14.79], [4.6, 1.816, 22.114], [4.599, 3.282, 20.725], [4.22, 2.343, 18.578], [6.348, 4.591, 18.825], [9.85, 8.216, 22.552], [4.277, 8.852, 17.062], [7.879, 0.639, 18.458], [6.348, 8.218, 22.54], [6.244, 8.588, 17.023], [4.6, 7.068, 22.109], [6.113, 7.023, 18.33], [6.348, 2.968, 22.549], [6.112, 1.85, 18.314], [1.096, 3.279, 20.725], [9.847, 5.774, 22.488], [8.106, 8.528, 20.727], [0.822, 6.384, 18.56], [9.846, 4.398, 21.018], [9.847, 2.966, 22.545], [3.086, 1.329, 17.394], [9.857, 4.81, 18.97], [7.92, 6.098, 14.994], [2.847, 4.399, 21.018], [6.574, 9.639, 18.85], [2.854, 8.218, 22.539], [1.048, 0.308, 18.038], [9.854, 0.526, 22.497], [10.141, 3.752, 17.197], [2.853, 7.099, 18.494], [2.848, 2.967, 22.545], [2.853, 9.651, 21.014], [8.106, 0.552, 20.54], [4.601, 5.803, 20.532], [8.356, 4.929, 16.89], [1.098, 1.815, 22.117], [2.855, 0.527, 22.482], [0.904, 5.317, 16.969], [9.867, 2.811, 15.423], [2.668, 9.764, 18.957], [6.87, 3.442, 17.035], [6.35, 4.4, 21.019], [8.097, 3.275, 20.725], [1.097, 7.065, 22.116], [8.533, 2.463, 17.811], [6.453, 4.728, 15.308], [8.098, 5.802, 20.536], [1.155, 6.106, 14.004], [0.854, 2.272, 17.67], [9.574, 0.723, 11.499], [1.096, 0.556, 20.536], [0.528, 8.135, 13.485], [6.357, 9.651, 21.014], [8.08, 6.269, 18.417], [2.33, 4.26, 14.842], [2.121, 2.099, 15.556], [1.055, 5.424, 12.152], [4.177, 6.007, 16.316], [1.628, 9.166, 14.958], [5.664, 7.792, 15.13], [0.414, 0.411, 15.833], [9.973, 8.971, 11.85], [8.658, 2.036, 10.039]]}, "structure_after_r2SCAN": {"cell_angstrom": [10.5, 10.5, 28.0], "elements": "O O Si O O O O Si O O O Si O O O Si O Si Si O O O O O O O Si O Si Si O O O Si O O Si O Si O Si O O O O Si O O Si O Si O O O O Si O O Si O O Si Si O O Si Si O Si Si O O O O Hf O O O O O O O O O Hf Hf O Hf Hf O O Hf O Hf O O O Hf O Hf Hf O O O O O O Hf Hf O O O Hf Hf O O Hf O Hf O O Hf O O O Hf O O O O Hf Hf O Hf O O O Hf O O O O Hf Hf O Tm O O Mg O O Tm Mg", "tags": "100010011000011001001011001001101010111110011001111100111000010011110011221211122212221211122112112121212221221112121211222212211112221121112121111111111", "positions_angstrom": [[6.274, 9.041, 10.134], [10.329, 9.98, 5.673], [3.38, 1.358, 6.376], [6.757, 5.049, 8.57], [0.518, 9.141, 10.215], [6.169, 8.656, 5.872], [4.841, 9.188, 8.055], [9.688, 1.535, 14.726], [8.312, 0.835, 14.203], [3.032, 5.545, 5.448], [8.821, 7.913, 5.749], [7.364, 7.682, 6.416], [7.902, 3.769, 6.601], [8.29, 7.547, 10.592], [5.482, 0.91, 9.443], [0.332, 0.782, 6.491], [10.494, 8.426, 7.781], [4.328, 2.071, 9.283], [10.331, 9.633, 8.87], [9.469, 2.91, 8.597], [9.097, 5.131, 10.997], [4.723, 3.605, 9.197], [4.125, 6.08, 13.613], [6.986, 2.944, 10.393], [10.488, 4.592, 6.893], [1.016, 7.548, 5.482], [0.19, 4.712, 10.913], [3.54, 8.05, 6.11], [9.413, 3.357, 7.036], [2.627, 8.922, 17.682], [5.502, 0.321, 14.573], [0.295, 0.471, 8.095], [0.29, 3.097, 11.283], [10.304, 8.426, 6.151], [1.204, 9.118, 16.904], [1.853, 0.997, 6.055], [3.103, 0.527, 11.256], [7.582, 7.713, 16.334], [0.295, 1.612, 11.888], [9.342, 7.76, 18.424], [6.905, 0.963, 15.062], [9.912, 2.078, 6.169], [6.963, 6.157, 6.112], [6.412, 5.42, 10.945], [0.888, 4.903, 9.458], [3.625, 4.202, 6.214], [1.872, 6.428, 7.613], [3.616, 9.798, 10.317], [7.631, 8.518, 9.434], [3.324, 1.948, 10.539], [6.21, 4.185, 9.824], [1.548, 0.596, 11.677], [3.558, 1.579, 7.983], [3.666, 2.724, 5.524], [7.701, 6.648, 12.874], [5.021, 9.853, 9.491], [0.3, 1.665, 13.526], [4.324, 0.111, 5.909], [2.386, 6.914, 6.129], [5.187, 4.408, 6.581], [7.48, 7.823, 8.015], [4.04, 0.877, 14.072], [4.714, 9.126, 6.454], [2.556, 3.998, 7.437], [4.073, 0.452, 12.53], [7.827, 6.091, 11.37], [3.988, 7.242, 14.757], [7.24, 10.59, 16.402], [6.7, 4.818, 6.958], [1.29, 4.928, 7.849], [3.884, 2.497, 14.325], [8.698, 9.758, 9.298], [6.009, 6.164, 22.298], [0.759, 8.918, 20.537], [4.131, 4.512, 14.796], [0.751, 6.191, 20.346], [2.446, 7.735, 14.616], [6.653, 2.486, 15.346], [9.451, 10.629, 18.602], [4.263, 8.92, 20.525], [4.262, 0.945, 20.34], [6.01, 0.914, 22.293], [9.594, 5.855, 14.628], [2.507, 6.166, 22.292], [9.512, 10.038, 20.835], [7.758, 2.201, 21.93], [2.854, 4.556, 18.751], [7.758, 7.45, 21.927], [4.217, 5.961, 18.099], [4.423, 3.917, 16.847], [2.669, 0.355, 14.735], [4.259, 2.203, 21.924], [4.258, 3.669, 20.535], [3.919, 2.679, 18.417], [6.024, 4.936, 18.644], [9.509, 8.603, 22.362], [3.964, 9.177, 16.89], [7.58, 0.979, 18.284], [6.007, 8.606, 22.349], [5.938, 8.926, 16.809], [4.259, 7.455, 21.919], [5.794, 7.373, 18.116], [6.007, 3.356, 22.359], [5.824, 2.18, 18.159], [0.755, 3.666, 20.534], [9.506, 6.161, 22.298], [7.765, 8.915, 20.537], [0.503, 6.783, 18.35], [9.504, 4.785, 20.827], [9.506, 3.354, 22.355], [2.759, 1.657, 17.285], [9.558, 5.169, 18.758], [7.658, 6.332, 14.858], [2.506, 4.786, 20.827], [6.244, 9.992, 18.659], [2.512, 8.605, 22.348], [0.72, 0.649, 17.896], [9.512, 0.913, 22.306], [9.861, 4.108, 16.963], [2.587, 7.417, 18.355], [2.506, 3.355, 22.354], [2.512, 10.038, 20.823], [7.765, 0.94, 20.349], [4.26, 6.19, 20.342], [8.036, 5.231, 16.73], [0.757, 2.202, 21.926], [2.514, 0.914, 22.291], [0.628, 5.706, 16.769], [9.676, 3.051, 15.226], [2.354, 10.095, 18.78], [6.571, 3.74, 16.875], [6.009, 4.787, 20.829], [7.756, 3.662, 20.535], [0.756, 7.452, 21.926], [8.258, 2.786, 17.614], [6.177, 4.979, 15.12], [7.756, 6.19, 20.345], [0.893, 6.252, 13.99], [0.528, 2.618, 17.514], [9.481, 0.813, 11.408], [0.754, 0.943, 20.345], [0.198, 8.279, 13.492], [6.016, 10.038, 20.824], [7.758, 6.606, 18.224], [2.061, 4.472, 14.739], [1.829, 2.355, 15.395], [0.868, 5.563, 12.135], [3.916, 6.259, 16.12], [1.328, 9.362, 14.866], [5.35, 8.076, 14.94], [0.096, 0.657, 15.779], [9.752, 9.058, 11.788], [8.575, 2.042, 9.99]]}, "notes_on_the_results": {"known_limit": "Where our DFT code holds a lanthanide's 4f shell in the core, it uses pslibrary's PAW files with an added f projector. That projector was set by agreement with VASP, so a repeat in VASP isn't wholly independent. "}, "run_times": ["melt and quench of 2 cells with the learned potential PET-MAD, 64 runs (153 atoms): 1,889 to 3,567 s each on 4 vCPUs (AMD EPYC, Intel Xeon).", "r²SCAN relaxation in our DFT code, 128 runs (153 atoms): 100 to 646 s each on 16 vCPUs (AMD EPYC, Intel Xeon).", "HSE06 single point in our DFT code, 4 runs (153 atoms): 414 to 759 s each on 16 vCPUs (AMD EPYC)."]}